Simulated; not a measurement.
{"title": "Diffusion of Li through Ti₂AlC, by Al vacancies", "series": ["Guests in Ti₂AlC, on the Al site", "Li in conducting carbides, on a metal's site"], "method": "Plane-wave PAW DFT in our DFT code, in a neutral periodic cell of the ideal crystal, of fixed size, at 0 K, with no zero-point energy or spin–orbit coupling. The learned potential PET-OMat-S 1.0 proposed starting structures, and gives none of the values. r²SCAN relaxed them with quicker settings: a 2×2×2 k-mesh, a smearing of 0.2 eV, coarser grids, larger cores for a host's late metals, and plane waves that fade out around 390 eV. r²SCAN's energies are single points at those structures, on a 6×6×5 mesh (interpolated from a coarser one) with that cutoff at 390 eV and a search for lower electronic and magnetic states, and are extrapolated from a smearing of 0.1 eV to none. PBEsol, RPBE and optB86b-vdW gave single points on the coarse mesh, with spin only where r²SCAN has moments and with those structures stretched to each one's own lattice, and take r²SCAN's correction for the mesh.", "search": "The potential found 10 forms and tried 33 paths between them. r²SCAN then made 8 relaxations, screened the saddles that could matter by single points, and made 5 climbing-image elastic bands, from bent starts. No saddle's vibrations were calculated. The search allows one vacancy, within 6.1 Å of the guest, and at most one host atom on a wrong site, so it leaves out clusters of vacancies. This is diffusion through the perfect lattice, while in a real film grain boundaries are often much faster.", "definitions": "The migration barrier is the highest saddle of the lowest path found on which the guest can travel without end, over the defect's lowest form. The pair has to travel as a whole, so the vacancy must also get round the guest, or leave it and come back. A binding energy is positive where the two attract. The activation energies are the highest saddle over the lone guest on its site, with and without the cost of making the vacancy, and hold at low temperature while few guests are paired. But where a vacancy costs less than the binding energy, most guests on these sites are paired in equilibrium, so the one with equilibrium vacancies counts from the pair, and equals the migration barrier. Clusters aren't allowed for. A guest that prefers another sort of site has to pay that difference too. A removed host atom joins its own pure element (hexagonal close-packed Ti; face-centred cubic Al; diamond), so energies for different sites aren't for one equilibrium. A relaxation volume is by how much the defect would swell the crystal at a fixed shape (which the bulk modulus also assumes), and directions are on the conventional cell's three axes.", "known_errors": "Against measurements, the main method's activation energies with equilibrium vacancies, taken at a pure element's chemical potential or midway between the two and not at these records' narrower limits, were 51% off on average (2.25 eV, and at worst 101% too high, for Mo in MoSi₂) for 10 cases in TiC, ZrC, NbC, NiAl, MoSi₂, TiSi₂, CoSi₂ and TiN, and 9 were too high. That misses our mark for the values. The other functionals erred alike. The cell's size and the search's limits explain a part. The rest, which wasn't tested, is probably that real samples are off stoichiometry, and diffuse by clusters of defects or along boundaries. So diffusion in a real film may be many decades faster. The barrier wasn't checked apart from the other terms. In tests, a final mesh 1.6 times as dense moved 9 barriers by 0.01 eV on average (0.4% of their size, and 0.03 eV at most), and 21 vacancies' formation energies by 0.03 eV on average (1.4% of their size, and 0.13 eV at most). Cells of twice the size moved 14 barriers by 0.09 eV on average (3.0% of their size, and 0.39 eV at most), and 12 vacancies' formation energies by 0.07 eV on average (2.3% of their size, and 0.29 eV at most). VASP in our DFT code's place moved 7 barriers by 0.01 eV on average (0.3% of their size, and 0.02 eV at most), and 4 vacancies' formation energies by 0.01 eV on average (0.3% of their size, and 0.02 eV at most). The search can miss a lower path or form. Of 53 routes that a test searched again, twice as hard and with other potentials, 4 ended with a saddle or a resting form over 0.1 eV lower, and 2 with one that much higher, by up to 23% of the barrier. Binding energies are less sure in proportion. The denser mesh moved 7 of them by 0.03 eV on average (9% of their size, and 0.06 eV at most), and the larger cells moved 10 by 0.04 eV (10%, and 0.14 eV at most).", "doubts": ["Some of these results are doubtful; see the notes after them."], "host": {"name": "Ti₂AlC", "structure": "layered MAX phase", "space_group": "P6_3/mmc (194)", "r²SCAN lattice constants, Å": [3.055, 3.055, 13.717], "r²SCAN bulk modulus, GPa": 147, "supercell": "128 sites, at least 12.22 Å from their images", "formation energy, eV per atom": {"r²SCAN": -0.83, "PBEsol": -0.77, "RPBE": -0.74, "optB86b-vdW": -0.77}, "r²SCAN mean Bader charges, e": {"Ti": 1.45, "Al": -0.82, "C": -2.07}}, "values": {"migration barrier, eV": {"r²SCAN": 0.79, "PBEsol": 0.82, "RPBE": 0.75, "optB86b-vdW": 0.75}, "vacancy's formation energy, eV": {"against pure Al": {"r²SCAN": 3.05, "PBEsol": 3.01, "RPBE": 2.76, "optB86b-vdW": 3.0}}, "activation energy with equilibrium vacancies, eV": {"against pure Al": {"r²SCAN": 3.85, "PBEsol": 3.8, "RPBE": 3.52, "optB86b-vdW": 3.75}}, "binding energy of the lowest pair, eV": {"r²SCAN": -0.01, "PBEsol": 0.03, "RPBE": -0.01, "optB86b-vdW": -0.01}, "activation energy at a fixed concentration of vacancies, eV": {"r²SCAN": 0.8, "PBEsol": 0.79, "RPBE": 0.76, "optB86b-vdW": 0.76}, "r²SCAN binding energy of a pair 5.29 Å apart, eV": -0.02, "the path's highest hop that moves the guest": {"in which": "the guest moves 3.26 Å", "its top over the lowest pair, eV": {"r²SCAN": 0.48, "PBEsol": 0.45, "RPBE": 0.45, "optB86b-vdW": 0.45}}, "directions": "That barrier is for travel within the (0 0 1) plane or any equivalent. No way in all three dimensions was established. A vacancy that goes further than 6.1 Å from the guest wasn't tried, and might open more directions at that barrier.", "agreement": "r²SCAN, PBEsol, RPBE and optB86b-vdW put the migration barrier from 0.75 to 0.82 eV, a spread of 9% of r²SCAN's value."}, "rates": {"about": "Each is log₁₀ of a rate in s⁻¹, as ν exp(−E/kT) with that functional's energy. ν is 3.7 THz, the frequency in a sine-shaped well of the limiting hop's r²SCAN height, length and mass. That leaves out the entropy and the number of equivalent hops, which can add two or more decades, and an error of 0.1 eV is 0.75 decades at 400 °C.", "one pair's passages over the highest saddle": {"100 °C": {"r²SCAN": 1.8, "PBEsol": 1.5, "RPBE": 2.4, "optB86b-vdW": 2.4}, "400 °C": {"r²SCAN": 6.6, "PBEsol": 6.4, "RPBE": 6.9, "optB86b-vdW": 7.0}, "800 °C": {"r²SCAN": 8.8, "PBEsol": 8.7, "RPBE": 9.0, "optB86b-vdW": 9.0}}}, "the lowest form, in r²SCAN": {"form": "The guest is on a site of Al, 0.11 Å from its centre. Empty site: Al (3.2 Å from the guest).", "guest's nearest atoms' distances, Å": {"Ti": [2.88, 2.88, 2.89, 2.9, 2.96, 2.96], "Al": [2.95, 2.97, 3.01, 3.08, 3.24]}, "guest's Bader charge, e": 0.83, "guest's Bader volume, Å³": 3.7, "guest's moment, μB": 0.14, "relaxation volume, Å³": 2.7, "atoms around the guest (x y z from it, Å)": "Ti 0.08 1.71 -2.31; Ti 0.08 1.71 2.31; Ti -1.47 -0.96 -2.31; Ti -1.47 -0.96 2.31; Al -1.43 2.58 0.00; Ti 1.62 -0.91 2.30; Ti 1.62 -0.91 -2.30; Al -2.97 -0.07 0.00; Al 1.59 2.56 0.00; Al -1.51 -2.69 0.00; Al 3.24 0.00 0.00"}, "the highest saddle, in r²SCAN": {"on a hop in which": "an atom of Al moves 3.28 Å", "that atom's nearest atoms' distances, Å": {"Al": [2.56], "Ti": [2.71, 2.71, 3.03, 3.03, 3.05, 3.05], "Li": [3.02]}, "guest's nearest atoms' distances, Å": {"Ti": [2.93, 2.93, 2.93, 2.93, 2.94, 2.94], "Al": [3.02, 3.06, 3.06, 3.06, 3.07]}, "guest's moment, μB": 0.14, "relaxation volume, Å³": 4.8, "atoms around the guest (x y z from it, Å)": "Ti 1.48 -0.86 2.37; Ti -0.04 1.79 2.32; Ti 1.48 -0.86 -2.38; Ti -0.04 1.79 -2.32; Ti -1.57 -0.87 2.32; Ti -1.57 -0.87 -2.32; Al 2.60 -1.54 0.00; Al -1.55 2.64 0.00; Al 1.44 2.70 0.00; Al -3.06 0.01 0.00; Al -1.64 -2.60 0.00"}, "path": {"about": "Energies here are r²SCAN's with the quicker settings, over form A, which is the lowest with the final ones. These hops can be repeated without end, and each round advances the guest by 2.65 Å along [1 2 0] on average.", "forms": {"A": {"energy, eV": 0.0, "form": "The guest is on a site of Al, 0.11 Å from its centre. Empty site: Al (3.2 Å from the guest)."}}, "hops": [{"from": "A", "to": "A", "in which": "an atom of Al moves 3.28 Å", "top, eV": 0.81}, {"from": "A", "to": "A", "in which": "an atom of Al moves 3.19 Å", "top, eV": 0.67}, {"from": "A", "to": "A", "in which": "the guest moves 3.26 Å", "top, eV": 0.51}]}, "notes_on_the_results": {"doubts": ["The final run for the highest saddle fell 0.11 eV into another electronic or magnetic state, and the atoms weren't relaxed again.", "The final run for another saddle fell 0.14 eV into another electronic or magnetic state, and the atoms weren't relaxed again.", "The final run for the lone guest fell 0.11 eV into another electronic or magnetic state, and the atoms weren't relaxed again."]}, "run_times": ["r²SCAN relaxation of the perfect supercell, in our DFT code (128 atoms): 74 s on 16 vCPUs (AMD EPYC).", "r²SCAN single points at the full cutoff, on the fine mesh with a search for lower electronic states, and on the coarse mesh, in our DFT code, 9 runs (127 to 128 atoms): 352 to 5,783 s each on 32 vCPUs (AMD EPYC, Intel Xeon).", "single points in PBEsol, RPBE, optB86b-vdW, in our DFT code, 4 runs (127 to 128 atoms): 167 to 14,754 s each on 8 vCPUs (AMD EPYC, Intel Xeon).", "relaxations of a reference crystal or molecule in each functional, in our DFT code, 10 runs (1 to 8 atoms): 4 to 49 s each on 8 vCPUs (AMD EPYC, Intel Xeon).", "a search for forms and paths with the learned potential PET-OMat-S 1.0, which only proposes structures (127 atoms): 568 s on 8 vCPUs (AMD EPYC).", "a stretch of the search for the lowest path, which is many r²SCAN relaxations and elastic bands, in our DFT code, 2 runs (127 atoms): 2 to 2,906 s each on 16 vCPUs (AMD EPYC).", "a search for single sites' forms with the learned potential PET-OMat-S 1.0, which only proposes structures, 2 runs (127 to 128 atoms): 90 to 171 s each on 4 vCPUs (AMD EPYC, Intel Xeon).", "r²SCAN relaxations of one site, in our DFT code, 2 runs (127 to 128 atoms): 98 to 123 s each on 8 vCPUs (AMD EPYC, Intel Xeon)."]}